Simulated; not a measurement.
{"material": "amorphous SiO₂/largely crystalline HfO₂ with an oxide layer of 50% Sc and 50% W", "family": "dipole layers between amorphous silica and largely crystalline hafnia", "design": {"dopant": "W", "codopant": "Sc", "share": 50}, "added_cations_1e14_per_cm2": {"Sc": 3.63, "W": 3.63}, "method": "Learned potentials made this structure. NEP89 quenched the two films, and PET-MAD relaxed them, and then, with every mass set to 25 u, melted the middle of the stack at 5000 K, held it at 3200 K for 4.5 ps, cooled it to 1400 K in 9 ps and then to 100 K, and relaxed it. r²SCAN at 500 eV (PAW, Γ point, dipole correction) then relaxed it for up to 12 steps, towards 0.12 eV/Å. Atoms tagged 0 stayed where the potentials put them, and those tagged 2 moved as one body. The undoped stacks' and crystalline oxides' values were calculated beforehand in the DFT code, with the same PAW files. A threshold shift is the vacuum step of a blank, which is the same stack with a layer of HfO₂, less this stack's.", "check_against_measurements": "This method missed its check: for six elements, differences between mean shifts were 0.32 V off, where 0.25 was allowed and predicting no change gives 0.44. That supports a large change's direction, and not its size. The other quantities are unchecked. Measured with Sc alone, in other stacks: −0.05 V for a whole film of its oxide, with fixed charge taken out (Adachi et al., ECS Transactions 11(4), 157, 2007). No measured shift was compared for W.", "limits": "There is no silicon channel, gate metal or fixed charge, and the layer was put at the interface by hand. The potentials have no explicit long-range electrostatics. PET-MAD's energies favour large dipoles more than r²SCAN's do, so it probably exaggerates differences between layers. The slab's free faces can set its gap. The melt's height is fixed by an assumed volume for each oxide, which the added thickness mostly repeats.", "note": "This is one small glass. Its step scatters from glass to glass by 0.6 to 1.2 V, depending on the layer, so only the mean of many is a prediction. A state's shares are as the DFT code divides it among the atoms, and another division would give other shares.", "zero_of_the_shifts": "The blank only adds HfO₂ to HfO₂, which should shift nothing, yet its vacuum step lies 0.26 ± 0.05 V from that of the stack with no layer, for an unknown cause. So the zero of these shifts is unsure by about that much, and those from the blank were mostly more negative than the measured ones. This layer's mean shift is negative from the blank and positive from the stack with no layer, so the calculation doesn't show which way it moves a threshold.", "threshold_shift_of_all_cells_V": {"mean": -0.121, "standard_error": 0.074, "cells": 128, "mean_from_the_stack_with_no_layer": 0.144}, "r2SCAN": {"vacuum_step_hafnia_less_silica_eV": -1.187, "slab_gap_eV": 3.305, "highest_filled_state_shares": {"O": 0.96, "Si": 0.0, "Hf": 0.04, "W": 0.0, "Sc": 0.0}, "lowest_empty_state_shares": {"O": 0.37, "Si": 0.0, "Hf": 0.01, "W": 0.54, "Sc": 0.08}, "threshold_shift_V": -0.196, "largest_force_left_eV_per_angstrom": 0.087, "dopants": {"Sc": {"effective_coordination_number": 4.47, "oxygen_bond_angstrom": 2.026, "share_of_its_oxygens_on_Si": 0.37, "share_of_its_oxygens_on_Hf": 0.26}, "W": {"effective_coordination_number": 4.09, "oxygen_bond_angstrom": 1.803, "share_of_its_oxygens_on_Si": 0.0, "share_of_its_oxygens_on_Hf": 0.47}}, "Si_O_Si_bridges": 46, "oxygens_on_one_Si": 4, "O_O_bonds": 0}, "structure_from_the_learned_potentials": {"cell_angstrom": [10.5, 10.5, 30.0], "elements": "O O O O O O O O Si O Si O O O Si O Si O O Si O Si O O Si Si Si O O O Si O O O Si O Si O O O Si O O O O O O O O Si Si Si Si O Si O O O O Si O O Si O Si O Si O O O Si Si Hf O O Hf Hf O O O O Hf O O O O O Hf O Hf O O O O Hf O O Hf O Hf O Hf O O O O O O Hf O O O O Hf Hf Hf O Hf O O Hf O O O Hf O Hf O O O Hf Hf O O Hf O Hf O O O Hf O Hf O W Sc Sc O O O O W O W O O O O O O O W Sc O O O O O Sc O", "tags": "00101010110110110010100000011110010101010110100010100010111100111010101121212222121221211112112121121212221122221211212211212212212211211112121111111111111111111111111111", "positions_angstrom": [[5.346, 7.885, 5.606], [6.791, 5.822, 6.007], [7.253, 10.197, 10.71], [0.037, 2.566, 6.822], [6.27, 6.14, 12.173], [3.437, 4.273, 8.241], [7.198, 3.595, 12.424], [1.665, 0.792, 5.854], [3.695, 8.994, 11.392], [6.742, 2.079, 10.033], [1.586, 2.216, 6.616], [7.282, 5.004, 10.01], [0.548, 9.416, 10.464], [2.336, 8.826, 7.353], [7.708, 0.832, 9.621], [1.842, 3.428, 10.125], [7.77, 0.373, 6.455], [4.191, 5.452, 5.983], [5.158, 4.065, 10.949], [1.474, 7.513, 7.829], [5.132, 1.733, 12.162], [8.383, 5.905, 6.276], [7.542, 0.557, 8.051], [5.347, 9.317, 7.803], [9.937, 8.491, 6.066], [5.214, 8.133, 8.917], [2.143, 9.734, 5.992], [0.535, 4.147, 12.185], [3.989, 8.674, 9.826], [3.318, 0.024, 11.698], [10.286, 0.258, 10.983], [5.153, 6.782, 8.002], [8.458, 3.424, 8.142], [2.707, 2.583, 12.478], [2.932, 2.97, 9.056], [5.025, 8.488, 12.182], [5.375, 6.476, 6.405], [7.652, 8.242, 12.29], [8.534, 5.994, 7.902], [2.42, 8.104, 11.79], [9.028, 3.075, 6.644], [7.114, 0.195, 13.372], [9.787, 4.899, 10.025], [8.937, 9.77, 6.156], [0.238, 6.847, 11.513], [9.098, 7.178, 5.53], [3.725, 9.862, 5.551], [1.899, 6.135, 7.049], [9.314, 0.941, 9.864], [8.52, 4.809, 9.012], [6.289, 7.672, 11.59], [2.922, 4.879, 6.81], [5.168, 9.394, 6.174], [10.449, 7.977, 7.521], [7.84, 9.891, 12.228], [0.84, 8.941, 5.287], [6.376, 7.753, 9.987], [3.57, 0.829, 14.219], [9.414, 10.245, 12.247], [1.403, 2.924, 11.593], [6.382, 10.398, 5.741], [2.355, 1.893, 8.003], [1.16, 7.927, 10.79], [4.116, 2.087, 9.72], [5.318, 2.476, 10.696], [8.192, 1.866, 5.947], [3.623, 1.266, 12.712], [2.261, 3.598, 6.019], [1.637, 7.264, 9.396], [8.988, 4.465, 5.792], [10.101, 5.351, 11.573], [6.586, 4.686, 11.429], [3.929, 2.396, 24.287], [1.415, 9.489, 19.107], [2.64, 4.149, 24.657], [5.493, 7.645, 19.423], [1.263, 4.148, 23.188], [0.141, 9.398, 22.891], [7.921, 5.891, 22.697], [7.915, 9.393, 22.696], [6.304, 2.25, 19.161], [3.925, 9.396, 24.288], [1.5, 5.89, 19.1], [5.394, 5.897, 22.89], [5.079, 7.646, 24.709], [6.775, 4.138, 20.974], [2.667, 9.396, 22.705], [5.66, 4.325, 19.076], [5.348, 2.8, 14.839], [0.217, 4.174, 19.439], [9.586, 5.952, 18.802], [7.885, 7.645, 24.649], [6.796, 0.622, 21.104], [7.391, 3.926, 17.513], [1.262, 7.649, 23.189], [9.292, 7.71, 20.721], [2.634, 0.646, 24.659], [2.921, 9.394, 20.518], [1.544, 7.658, 21.007], [3.931, 5.896, 24.285], [9.267, 0.617, 20.784], [6.514, 4.148, 23.182], [4.003, 0.752, 20.384], [10.326, 7.649, 24.713], [5.081, 4.147, 24.71], [2.637, 7.649, 24.661], [9.272, 2.46, 19.07], [1.56, 4.176, 21.06], [9.174, 9.396, 24.28], [2.671, 5.9, 22.704], [0.143, 2.398, 22.891], [5.39, 9.398, 22.892], [4.346, 5.964, 19.067], [9.176, 2.397, 24.281], [5.295, 0.472, 18.753], [0.181, 0.725, 19.421], [5.077, 0.647, 24.712], [2.804, 2.363, 20.634], [7.884, 0.649, 24.645], [10.324, 0.647, 24.709], [0.289, 7.673, 19.404], [6.701, 9.408, 19.138], [7.887, 4.15, 24.658], [6.788, 7.669, 21.072], [6.507, 0.648, 23.18], [7.918, 2.405, 22.697], [8.047, 9.447, 20.579], [0.146, 5.899, 22.896], [10.328, 4.146, 24.711], [1.509, 0.631, 21.065], [1.26, 0.648, 23.187], [9.175, 5.895, 24.283], [9.079, 9.411, 15.585], [4.04, 3.898, 20.342], [6.51, 7.648, 23.179], [4.029, 7.651, 20.901], [2.962, 5.865, 20.53], [4.134, 8.856, 15.512], [6.859, 8.074, 14.732], [2.669, 2.394, 22.706], [8.192, 5.93, 20.588], [5.391, 2.398, 22.892], [7.855, 2.342, 20.59], [9.315, 4.242, 20.827], [10.251, 9.607, 16.797], [6.788, 2.099, 13.64], [8.929, 2.669, 17.05], [6.841, 5.98, 19.158], [4.898, 4.072, 17.166], [6.47, 5.361, 15.043], [7.796, 2.722, 15.369], [5.83, 8.724, 16.021], [0.692, 1.476, 11.489], [10.39, 5.89, 16.68], [10.372, 4.077, 17.231], [1.388, 2.421, 19.173], [9.094, 6.088, 15.515], [6.217, 10.328, 16.708], [10.133, 0.921, 17.258], [1.306, 5.806, 15.757], [5.849, 7.526, 17.302], [6.24, 3.879, 15.975], [7.792, 6.446, 13.91], [9.5, 9.43, 18.717], [4.176, 9.172, 18.907], [1.32, 9.839, 15.986], [0.158, 7.715, 17.248], [8.888, 5.584, 12.583], [3.211, 0.115, 15.964], [3.931, 1.065, 17.49]]}, "structure_after_r2SCAN": {"cell_angstrom": [10.5, 10.5, 30.0], "elements": "O O O O O O O O Si O Si O O O Si O Si O O Si O Si O O Si Si Si O O O Si O O O Si O Si O O O Si O O O O O O O O Si Si Si Si O Si O O O O Si O O Si O Si O Si O O O Si Si Hf O O Hf Hf O O O O Hf O O O O O Hf O Hf O O O O Hf O O Hf O Hf O Hf O O O O O O Hf O O O O Hf Hf Hf O Hf O O Hf O O O Hf O Hf O O O Hf Hf O O Hf O Hf O O O Hf O Hf O W Sc Sc O O O O W O W O O O O O O O W Sc O O O O O Sc O", "tags": "00101010110110110010100000011110010101010110100010100010111100111010101121212222121221211112112121121212221122221211212211212212212211211112121111111111111111111111111111", "positions_angstrom": [[5.346, 7.885, 5.606], [6.791, 5.822, 6.007], [7.236, 10.232, 10.727], [0.037, 2.566, 6.822], [6.318, 6.144, 12.206], [3.437, 4.273, 8.241], [7.244, 3.58, 12.441], [1.665, 0.792, 5.854], [3.705, 8.987, 11.399], [6.748, 2.104, 10.013], [1.586, 2.216, 6.616], [7.294, 5.004, 10.026], [0.563, 9.443, 10.455], [2.336, 8.826, 7.353], [7.704, 0.846, 9.621], [1.827, 3.419, 10.11], [7.77, 0.373, 6.455], [4.191, 5.452, 5.983], [5.194, 4.083, 10.997], [1.474, 7.513, 7.829], [5.173, 1.752, 12.178], [8.383, 5.905, 6.276], [7.542, 0.557, 8.051], [5.347, 9.317, 7.803], [9.937, 8.491, 6.066], [5.214, 8.133, 8.917], [2.143, 9.734, 5.992], [0.568, 4.177, 12.185], [3.993, 8.672, 9.83], [3.361, 0.027, 11.697], [10.286, 0.272, 10.987], [5.153, 6.782, 8.002], [8.458, 3.424, 8.142], [2.728, 2.582, 12.448], [2.932, 2.97, 9.056], [5.019, 8.456, 12.196], [5.375, 6.476, 6.405], [7.643, 8.27, 12.305], [8.534, 5.994, 7.902], [2.411, 8.122, 11.79], [9.028, 3.075, 6.644], [7.138, 0.213, 13.408], [9.791, 4.893, 10.025], [8.937, 9.77, 6.156], [0.218, 6.872, 11.495], [9.098, 7.178, 5.53], [3.725, 9.862, 5.551], [1.899, 6.135, 7.049], [9.308, 0.948, 9.871], [8.52, 4.809, 9.012], [6.297, 7.664, 11.606], [2.922, 4.879, 6.81], [5.168, 9.394, 6.174], [10.449, 7.977, 7.521], [7.833, 9.916, 12.236], [0.84, 8.941, 5.287], [6.37, 7.758, 10.0], [3.611, 0.868, 14.214], [9.412, 10.239, 12.24], [1.41, 2.934, 11.59], [6.382, 10.398, 5.741], [2.355, 1.893, 8.003], [1.157, 7.948, 10.785], [4.125, 2.123, 9.743], [5.34, 2.5, 10.712], [8.192, 1.866, 5.947], [3.661, 1.278, 12.7], [2.261, 3.598, 6.019], [1.637, 7.273, 9.396], [8.988, 4.465, 5.792], [10.112, 5.365, 11.569], [6.632, 4.692, 11.466], [3.993, 2.462, 24.413], [1.475, 9.553, 19.21], [2.704, 4.215, 24.783], [5.55, 7.706, 19.534], [1.328, 4.214, 23.314], [0.206, 9.464, 23.017], [7.985, 5.957, 22.823], [7.98, 9.459, 22.822], [6.355, 2.316, 19.277], [3.99, 9.462, 24.414], [1.556, 5.941, 19.212], [5.459, 5.963, 23.016], [5.144, 7.712, 24.835], [6.823, 4.207, 21.086], [2.732, 9.462, 22.831], [5.708, 4.39, 19.165], [5.416, 2.835, 14.924], [0.26, 4.229, 19.563], [9.638, 6.008, 18.95], [7.95, 7.711, 24.775], [6.846, 0.689, 21.228], [7.461, 3.949, 17.59], [1.327, 7.715, 23.315], [9.345, 7.767, 20.866], [2.699, 0.712, 24.785], [2.978, 9.463, 20.625], [1.602, 7.722, 21.119], [3.996, 5.962, 24.411], [9.316, 0.683, 20.908], [6.579, 4.213, 23.308], [4.038, 0.84, 20.446], [10.39, 7.715, 24.839], [5.146, 4.212, 24.836], [2.702, 7.715, 24.787], [9.319, 2.51, 19.176], [1.611, 4.244, 21.183], [9.238, 9.462, 24.406], [2.735, 5.966, 22.83], [0.208, 2.464, 23.017], [5.454, 9.464, 23.018], [4.395, 6.031, 19.181], [9.24, 2.463, 24.407], [5.377, 0.523, 18.86], [0.235, 0.791, 19.556], [5.142, 0.713, 24.838], [2.848, 2.436, 20.762], [7.948, 0.715, 24.771], [10.388, 0.713, 24.835], [0.328, 7.727, 19.541], [6.764, 9.464, 19.28], [7.951, 4.215, 24.784], [6.84, 7.719, 21.192], [6.571, 0.714, 23.306], [7.982, 2.471, 22.823], [8.11, 9.505, 20.711], [0.211, 5.965, 23.022], [10.393, 4.211, 24.837], [1.564, 0.696, 21.188], [1.325, 0.714, 23.313], [9.24, 5.961, 24.409], [9.234, 9.46, 15.715], [4.087, 3.957, 20.43], [6.574, 7.714, 23.305], [4.081, 7.717, 21.013], [3.012, 5.931, 20.641], [4.333, 8.998, 15.593], [7.051, 8.124, 14.834], [2.734, 2.46, 22.832], [8.237, 5.985, 20.706], [5.456, 2.464, 23.018], [7.9, 2.405, 20.706], [9.359, 4.285, 20.951], [10.389, 9.651, 16.94], [6.839, 2.124, 13.702], [8.995, 2.706, 17.147], [6.897, 6.032, 19.262], [4.984, 4.184, 17.234], [6.587, 5.391, 15.088], [7.866, 2.762, 15.437], [6.022, 8.805, 16.121], [0.667, 1.5, 11.516], [10.499, 5.938, 16.785], [10.427, 4.138, 17.352], [1.441, 2.481, 19.294], [9.233, 6.136, 15.581], [6.471, 10.369, 16.846], [10.24, 0.961, 17.384], [1.422, 5.83, 15.881], [5.952, 7.616, 17.412], [6.32, 3.922, 16.042], [7.893, 6.487, 13.978], [9.567, 9.476, 18.852], [4.239, 9.243, 19.031], [1.454, 9.869, 16.116], [0.254, 7.752, 17.382], [8.9, 5.582, 12.587], [3.324, 0.195, 15.995], [4.108, 1.106, 17.509]]}, "run_times": ["melt and quench of 2 cells with the learned potential PET-MAD, 64 runs (170 atoms): 4,254 to 5,451 s each on 4 vCPUs (AMD EPYC).", "r²SCAN relaxation, 128 runs (170 atoms): 150 to 1,060 s each on 16 vCPUs (AMD EPYC, Intel Xeon).", "HSE06 single point, 4 runs (170 atoms): 448 to 1,343 s each on 16 vCPUs (AMD EPYC, Intel Xeon)."]}